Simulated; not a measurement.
{"series": "Sharp joins of W and rock-salt TaN", "what_changes": "their faces or their orientation, and with those the strains of the match", "about": "These values are gathered from the members' own records, and the series may have further members that aren't given here. A pair of members is compared in the methods that have both. The methods disagree on it if two put it in opposite orders, each by more than any stated margin, and it's otherwise too close to tell if one is within that margin. Signs are counted likewise. A percentage is null where the mean size is within the margin. Agreement between methods doesn't show that they're right.", "quantities": [{"quantity": "the specific resistance at 300 K, in fΩ m²"}, {"quantity": "the work of adhesion (the least, where several interfaces were parted), in J/m²", "methods_and_checks": ["Plane-wave DFT, at 0 K, with the other methods as single points. Works of adhesion missed our lab check, on 12 similar pairs, nearly all with Cu. Clean cells at 0 K differed from the measurements, most of which were made hot, by 99% of their size on average (10 too high)."], "members": [{"member": "N-terminated rock-salt TaN(111) | W(110)", "note": "5:6 cells of TaN:W, with their closest rows of metal atoms 19° apart and strains of up to 1.0%.", "r²SCAN": 2.53, "PBEsol": 3.08, "RPBE": 1.88}, {"member": "Ta-terminated rock-salt TaN(111) | W(110)", "note": "5:6 cells of TaN:W, with their closest rows of metal atoms 19° apart and strains of up to 1.0%. These values are for the TaN's ideal Ta face. The lowest form that we found with N moved out from beneath such a face (1 N, where each plane has 5 sites) is 0.37 J/m² lower in r²SCAN (7% of that interface's work). Parting that form where it has such N takes 4.85 J/m² in r²SCAN, counted to bare TaN that keeps the moved N, and not to the ideal bare face, which mostly lies higher.", "r²SCAN": 5.54, "PBEsol": 5.65, "RPBE": 4.86}], "agreement": {"margin": 0.05, "all methods": {"on_each_member's_sign": {"agree": 2, "disagree": 0}, "on_each_pair's_order": {"agree": 1, "disagree": 0}}, "PBEsol against r²SCAN": {"on_each_member's_sign": {"agree": 2, "disagree": 0}, "on_each_pair's_order": {"agree": 1, "disagree": 0}, "mean_difference": 0.33, "mean_absolute_difference_as_percent_of_the_mean_size": 8.2, "mean_absolute_difference_in_changes_between_members_as_percent_of_their_mean_size": 14.6}, "RPBE against r²SCAN": {"on_each_member's_sign": {"agree": 2, "disagree": 0}, "on_each_pair's_order": {"agree": 1, "disagree": 0}, "mean_difference": -0.665, "mean_absolute_difference_as_percent_of_the_mean_size": 16.5, "mean_absolute_difference_in_changes_between_members_as_percent_of_their_mean_size": 1.0}}}]}